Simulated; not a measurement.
{"formula": "K2La(NO3)5·2H2O", "space_group": "Fdd2", "property": "Bader charges", "method": {"name": "r²SCAN, with Bader's analysis of the density", "program": "our DFT code", "known_error": "In our tests on over 100 crystals, our DFT code's and VASP's mean charges of an element differed by 0.01 e in the median, and by about 0.3 e at most, in perchlorates, where our DFT code's match a calculation with all the electrons."}, "notes": ["Sites are numbered by element in the order of the structure's list, and are given only where an element's atoms differ by 0.05 e or more.", "A Bader charge is not an oxidation state: in a salt it's usually smaller, and in an alloy it also counts how the atoms share the space.", "Our own script averages the atoms' charges, and gives any maximum of the density on a bond between two like atoms of a non-metal or metalloid to those atoms.", "The remaining notes are on the crystal's structure and ground state.", "The gap in r²SCAN is typically 20 to 30% too narrow, by our tests."], "values": {"mean_charges_e": {"K": 0.91, "La": 2.29, "N": 0.9, "H": 0.63, "O": -0.65}, "charges_of_unlike_sites_e": {"O1": -0.55, "O2": -1.24, "O3": -0.6, "O4": -0.6, "O5": -0.61, "O6": -0.62, "O7": -0.54, "O8": -0.57, "O9": -0.5}, "mean_basin_volumes_Å3": {"K": 20.5, "La": 17.3, "N": 5.8, "H": 1.9, "O": 15.6}}, "structure": {"cell": {"a": 11.292, "b": 21.328, "c": 12.326}, "sites": [["K", "16b", 0.057, 0.1022, 0], ["La", "8a", 0, 0, 0.5161], ["N", "8a", 0, 0, 0.7704], ["N", "16b", 0.0131, 0.2403, 0.3268], ["N", "16b", 0.0582, 0.0748, 0.3065], ["H", "16b", 0.0335, 0.3527, 0.9742], ["H", "16b", 0.067, 0.1418, 0.556], ["O", "8a", 0, 0, 0.8704], ["O", "16b", 0.0101, 0.3761, 0.0386], ["O", "16b", 0.0264, 0.2111, 0.7801], ["O", "16b", 0.0417, 0.4546, 0.2173], ["O", "16b", 0.0468, 0.4386, 0.8353], ["O", "16b", 0.0634, 0.2996, 0.858], ["O", "16b", 0.078, 0.1026, 0.221], ["O", "16b", 0.1093, 0.3089, 0.6191], ["O", "16b", 0.119, 0.2321, 0.3412]], "relaxed_in": "r²SCAN", "starting_structure": "a calculated one from the Materials Project"}, "ground_state": {"method": "r²SCAN", "program": "our DFT code", "energy_above_hull_meV_per_atom": 0, "magnetic_order": "none"}, "notes_on_the_results": {"notes": ["The basins leave out 3% of the cell, where the density is under 0.001 electrons per bohr³."]}, "run_times": {"this_property": ["Our DFT code, r²SCAN single point with Bader charges (58 atoms, 63 k-points): 40 s on 16 vCPUs (AMD EPYC)."]}}